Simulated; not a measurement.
{"formula": "BaTaVO6", "space_group": "P3", "property": "effective masses", "method": {"name": "r²SCAN without spin–orbit coupling or phonons, as the bare bands' conductivity masses, averaged over each edge's carriers at 300 K", "program": "The DFT code and BoltzTraP2 26.3.1"}, "notes": ["A carrier's mass is the harmonic mean over directions.", "The distance to the next band is the least at one k-point, among the states within 0.1 eV of the edge.", "Spin–orbit coupling on its heavy atoms can change the masses markedly.", "Coordinates of k are in the reciprocal axes of the conventional cell.", "The remaining notes are on the crystal's structure and ground state.", "In our tests on thirteen oxides of pentavalent V, the gap in r²SCAN was from 13% narrower than the measured one to 30% wider, and more often wider."], "caution": "Some of these results are doubtful; see the notes after them.", "values": {"electron_mass_mₑ": 11, "electron_masses_by_direction_mₑ": {"in the ab plane": 8.8, "along c": 25}, "electron_density_of_states_mass_mₑ": 15, "effective_density_of_conduction_states_at_300_K_per_cm3": 1.4e+21, "conduction_bottom_at": "near k = (0.67, −0.33, 0.13)", "distance_to_the_next_conduction_band_eV": 0.03, "hole_mass_mₑ": 2.5, "hole_masses_by_direction_mₑ": {"in the ab plane": 2.4, "along c": 2.8}, "hole_density_of_states_mass_mₑ": 2.4, "effective_density_of_valence_states_at_300_K_per_cm3": 9.1e+19, "valence_top_at": "Γ", "distance_to_the_next_valence_band_eV": 0.14}, "structure": {"cell": {"a": 5.196, "c": 5.696}, "sites": [["Ba", "1a", 0, 0, 0], ["Ta", "1b", "1/3", "2/3", 0.4582], ["V", "1c", "2/3", "1/3", 0.5405], ["O", "3d", 0.398, 0.0158, 0.3049], ["O", "3d", 0.4083, 0.3977, 0.6917]], "relaxed_in": "r²SCAN", "starting_structure": "a calculated one from the Alexandria database"}, "ground_state": {"method": "r²SCAN", "program": "dft", "energy_above_hull_meV_per_atom": 78, "magnetic_order": "none"}, "notes_on_the_results": {"on_the_method": {"known_error": "We have no test on bands as narrow as its electrons', whose masses depend strongly on the functional, and whose real carriers often hop as small polarons, while in our tests the holes' masses of nine semiconductors were 13% off HSE06's."}}, "run_times": {"this_property": ["r²SCAN single point with band energies (9 atoms, 81 k-points, bands at 90 k-points): 19 s on 4 vCPUs (AMD EPYC).", "r²SCAN single point with band energies, 3 runs (9 atoms, 81 k-points): from 15 s (bands at 320 k-points) to 17 s (bands at 265 k-points) on 16 vCPUs (AMD EPYC), summing to 48 s.", "BoltzTraP2, band interpolation and Boltzmann transport (9 atoms, 6 bands, 323 irreducible k-points): 6 s on 4 vCPUs (Intel Xeon).", "Together these used 14 vCPU-minutes."]}}